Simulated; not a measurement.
{"formula": "FrCuUS3", "space_group": "Cmcm", "property": "electric field gradients and quadrupole couplings", "method": {"name": "r²SCAN+rVV10", "program": "dft", "known_error": "In our tests on 74 crystals, none a known magnet or with a U, 83 quadrupole couplings lay typically 10% from the measured ones, but small ones can be far off, and in four salts with nearly degenerate d orbitals Fe's Mössbauer splittings were mostly 1.6 to 3 times too large."}, "notes": ["The gradients are for atoms at rest. Vzz is the tensor's principal value of largest size. A coupling is the size of eQVzz/h, for the isotope's tabulated quadrupole moment Q (Stone, IAEA, INDC(NDS)-0833, 2021). A site's number counts its element's sites in the structure's order.", "Spin–orbit coupling is left out, which can move the gradients at and beside U. In our tests it moved some heavy elements' by next to nothing, and Bi's in Bi₂Se₃ by over half.", "We haven't compared a gradient at Fr with measurement, so the known error doesn't cover it.", "The remaining notes are on the crystal's structure and ground state.", "Nearly all the compounds of Fr from which the hull is built are copies of like elements' compounds, so a missing competing phase is likelier than usual.", "A partly filled 5f shell has several states in r²SCAN, and a calculation can end in one that is up to 0.1 eV per atom above the lowest, with another gap and another ranking of the magnetic orders.", "The ground state's moments on uranium are the spins alone, without the orbital moments that spin–orbit coupling brings. The real moments on uranium, and their order, may be quite different, or they may vanish.", "r²SCAN puts the filled 5f levels of uranium too high and the empty ones too low, which can close a gap.", "r²SCAN+rVV10 can give a metal moments that are too large, or that the real one lacks, and can choose the wrong order."], "caution": "Some of these results are doubtful; see the notes after them.", "structure": {"cell": {"a": 4.032, "b": 15.421, "c": 10.34}, "sites": [["Fr", "4c", 0, 0.2597, 0.25], ["Cu", "4c", 0, 0.5355, 0.25], ["U", "4a", 0, 0, 0], ["S", "4c", 0, 0.9503, 0.25], ["S", "8f", 0, 0.3885, 0.5592]], "relaxed_in": "r²SCAN+rVV10", "starting_structure": "a guess, made by putting other elements into another crystal's structure, with its cell estimated from like compounds, by learned potentials and a fit to DFT's volumes"}, "values": {"sites": {"Fr": {"Vzz_1e21_V_per_m2": 17.7, "asymmetry": 0.78}, "Cu": {"Vzz_1e21_V_per_m2": -0.9, "asymmetry": 0.58, "Vzz_axis": "along c", "isotope": "63Cu", "quadrupole_coupling_size_MHz": 4.81, "highest_NQR_line_MHz": 2.53}, "U": {"Vzz_1e21_V_per_m2": null}, "S1": {"Vzz_1e21_V_per_m2": 4.6, "asymmetry": 0.54, "isotope": "33S", "quadrupole_coupling_size_MHz": 7.72, "highest_NQR_line_MHz": 4.05}, "S2": {"Vzz_1e21_V_per_m2": 4.98, "asymmetry": 0.11, "isotope": "33S", "quadrupole_coupling_size_MHz": 8.36, "highest_NQR_line_MHz": 4.19}}}, "ground_state": {"method": "r²SCAN+rVV10", "program": "dft", "energy_above_hull_meV_per_atom": 0, "magnetic_order": "antiferromagnetic"}, "notes_on_the_results": {"notes": ["In 10²¹ V/m², Vzz comes out as −14.2 (asymmetry 0.94) at U. That isn't given as a value, since the f shell may be partly filled, and this calculation can't be relied on for which of its orbitals are filled.", "By Löwdin's projections, Cu's d orbitals hold 9.74 electrons, and dxy + dx²−y² − (dxz + dyz)/2 − dz² is +0.06, with z along the axis of Vzz. These counts move charge from anions to cations, so they compare only between sites with like neighbours, and to about 0.03 electron. A positive imbalance makes Vzz more positive, but uneven p orbitals, which aren't counted, often outweigh it.", "The gradients are those of the magnetic state, whose order, uneven filling of the orbitals or slight distortion can give a site a gradient or an asymmetry that the structure's symmetry forbids. Where it makes a site's atoms differ, the largest is given. Vzz runs from −0.90 to −0.74 at Cu. An NQR line leaves out the hyperfine field of that order, which would split it.", "Where the asymmetry is near 1, Vzz's sign and axis say little."]}, "run_times": {"this_property": ["r²SCAN+rVV10 single point with electric field gradients (24 atoms, 160 k-points, spin-polarised): 6.6 min on 16 vCPUs (Intel Xeon).", "r²SCAN+rVV10 single point (24 atoms, 160 k-points, spin-polarised): 8.2 min on 16 vCPUs (Intel Xeon).", "Together these used 3.9 vCPU-hours."]}}